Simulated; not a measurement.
{"formula": "ZnGeP2", "space_group": "I-42d", "property": "point defect", "of": {"defect": "Zn vacancy"}, "method": {"name": "HSE06 supercell at one k-point, with the atoms held where r²SCAN left them after a search in PBEsol, and corrected for its size", "program": "VASP 6.6.1, with our DFT code for the band gap and the permittivities, and pydefect 0.10.1 for the correction", "known_error": "This sort of defect wasn't checked systematically, but donors' levels deeper than 0.1 eV were 0.3 eV from measured ones on average, and anion vacancies' 0.5 eV."}, "notes": ["Charges from +2 to −2 were calculated, in a supercell of 48 atoms whose images lie 10.1 Å apart. There, at one mean-value k-point, away from Γ, VASP relaxed 17 defect structures with PBEsol, and then, with r²SCAN, the best at each charge that the defect held. A relaxation stops, often at its first step in the second functional, once it is predicted to gain under 4 meV more in the first or 8 meV in the second, and that gain is counted. One that runs out of steps may have up to 50 meV left. The size correction (after Kumagai and Oba) uses a static permittivity of 12.1 to 12.4 by axis.", "The remaining notes are on the crystal's structure and ground state.", "The gap in r²SCAN is typically 20 to 30% too narrow, by our tests."], "caution": "Some of these results are doubtful; see the notes after them.", "structure": {"cell": {"a": 5.446, "c": 10.73}, "sites": [["Zn", "4a", 0, 0, 0], ["Ge", "4b", 0, 0, 0.5], ["P", "8d", 0.2542, 0.25, 0.125]], "relaxed_in": "r²SCAN", "starting_structure": "a measured one from the Crystallography Open Database"}, "values": {"host_band_gap_eV": 1.89, "stable_charges": [2, 1, -2], "further_charges_may_be_stable": true, "transition_levels": [{"charges": "+2/+1", "above_valence_band_eV": 0.25, "below_conduction_band_eV": 1.64}, {"charges": "+1/-2", "above_valence_band_eV": 0.48, "below_conduction_band_eV": 1.41}]}, "ground_state": {"method": "r²SCAN", "program": "our DFT code", "energy_above_hull_meV_per_atom": 0, "magnetic_order": "none"}, "notes_on_the_results": {"notes": ["VASP then ran HSE06 on four of the defect's structures and on the perfect cell, with the atoms held. Those are the states that were stable in r²SCAN or might become so, and the hybrid hasn't tested any other charge. The valence-band top is the perfect cell's highest level, moved by r²SCAN's step from its k-point to the true top, and the gap of 1.9 eV is HSE06's by our DFT code.", "As the Fermi level rises through the gap, the defect's charge goes from +2 to +1, then −2. (+2/+1) lies 0.25 eV above the valence-band top and 1.64 eV below the conduction-band bottom. (+1/−2) lies 0.48 eV above the valence-band top and 1.41 eV below the conduction-band bottom. It takes more than one electron at once (negative U), and there the charge 0 lies 0.06 eV higher and −1 lies 0.37 eV higher by a hydrogen-like estimate.", "Counting from the valence-band top, the study from r²SCAN's energies, in the same gap, has (+2/+1) at 0.22 eV; (+1/−2) at 0.45 eV. Not all of that study's levels are settled.", "At a charge of −2, its 4 nearest P (at first 2.36 Å away) move about 0.2 Å inwards. At a charge of +1, with one unpaired electron and 46% of the atoms' spin on two Ge, one P atom nearby moves 2.3 Å, into the empty site, and then has 3 P at 2.26 to 2.31 Å. At a charge of +2, one P atom nearby moves 2.3 Å, into the empty site, and then has 3 P at 2.25 to 2.31 Å.", "At a charge of 0 or above, the vacancy's holes can bond the anions around it in many ways. So further starting structures brought those anions together, or moved one towards the empty site. The most promising new structures, if any, were also relaxed in r²SCAN, and count where it finds them clearly lower. A still lower one isn't ruled out. That near the valence-band top, and at so high a charge, (+2/+1) may not lie in the gap at all, given the error of the correction for the cell's size.", "At a charge of +1 and +2 it has in effect become P on Zn's site beside a vacancy of P. No barrier to that change was calculated, so a plain vacancy may persist, with other levels. Only the nearest neighbours are listed, so longer bonds may be left out.", "The study in r²SCAN has these doubts, which the hybrid hasn't tested. With the Fermi level at the valence-band top, Ge on Zn's site and a distant vacancy of Ge together cost 0.9 eV less, so there this vacancy may turn into such a pair.", "The remaining notes are on the crystal's structure and ground state.", "Learned potentials relaxed some other structures of this formula and put them higher, and DFT didn't calculate them, so one may still be lower."]}, "run_times": {"this_property": ["Our DFT code, r²SCAN single point (8 atoms, 75 k-points): 6 s on 4 vCPUs (AMD EPYC).", "Our DFT code, HSE06 single point with band energies (8 atoms, 5×5×5 k-mesh, bands at 3 k-points): 47 s on 16 vCPUs (AMD EPYC).", "Our DFT code, r²SCAN single point with band energies (8 atoms, 147 k-points, bands at 4 k-points): 7 s on 4 vCPUs (AMD EPYC).", "Our DFT code, r²SCAN DFPT Γ-point phonons, permittivity and Born charges with their ground state (8 atoms, 5×5×5 k-mesh, 7×7×7 k-mesh for the density and further k-points of its own for the field's response): 41 s on 16 vCPUs (AMD EPYC).", "pydefect, finite-size charge corrections, 16 runs: 2 s each on 4 vCPUs (Intel Xeon), summing to 32 s.", "Its runs, timed or not, include those on the perfect crystal, and the semilocal search for the defect's structures."]}}